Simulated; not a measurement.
{"material": "amorphous Si₆₈Mg₂₂B₁₀ oxynitride with 25% N", "nominal_atomic_percent": {"B": 3.94, "Mg": 8.67, "N": 15.15, "O": 45.45, "Si": 26.8}, "how_its_cells_were_made": "The learned potential PET-MAD-S 1.6 cooled 6 melts of about 102 atoms (starting temperature 4000 to 4300 K) at 110 to 120 K/ps, with its pressure corrected to DFT's, to 45% of their starting temperature, and then to 300 K in a few ps. VASP, in r²SCAN+rVV10 without spin, then relaxed each glass's atoms and volume at 0 K. Springs kept the hot anions from pairing. So fast a quench leaves more disorder than a real glass has, and the composition may really crystallise or unmix.", "caution": "Some of these results are doubtful; see the notes after them.", "cell": "Number 3 of 6. One cell's values scatter about the glass's.", "atoms_in_the_cell": {"B": 4, "Mg": 8, "N": 14, "O": 45, "Si": 26}, "structure": {"method": "A learned potential's quench, last relaxed in r²SCAN+rVV10 by our DFT code.", "cubic_cell_side_angstrom": 10.786, "positions_angstrom": {"B": [[2.44, 4.77, 0.21], [5.72, 8.29, 3.73], [0.94, 0.31, 5.84], [6.29, 5.78, 8.92]], "Mg": [[2.77, 8.28, 5.07], [9.71, 1.67, 4.56], [10.19, 7.51, 10.15], [0.6, 9.75, 3.36], [5.94, 4.7, 1.22], [0.12, 3.93, 6.63], [8.69, 5.88, 1.9], [6.21, 1.11, 10.27]], "N": [[5.17, 8.42, 2.49], [3.26, 7.02, 6.71], [7.31, 0.37, 8.77], [3.06, 2.33, 9.34], [10.03, 10.35, 1.85], [6.16, 8.18, 4.93], [4.5, 4.82, 2.69], [8.62, 1.78, 2.89], [0.08, 8.53, 8.56], [5.26, 6.47, 8.69], [10.35, 4.61, 1.91], [0.4, 3.29, 4.58], [1.34, 3.97, 10.57], [9.04, 4.17, 7.33]], "O": [[9.07, 6.72, 8.61], [8.76, 9.19, 10.42], [3.73, 4.63, 10.49], [9.51, 7.41, 6.16], [3.47, 0.12, 7.77], [8.72, 1.4, 6.52], [3.02, 7.17, 3.16], [3.52, 8.39, 9.12], [8.63, 9.42, 7.31], [7.52, 4.34, 2.4], [8.09, 0.78, 0.38], [5.98, 2.59, 3.43], [7.6, 8.93, 1.91], [6.67, 10.64, 6.11], [4.2, 10.02, 5.5], [9.61, 4.63, 10.12], [8.17, 3.3, 4.9], [2.1, 4.92, 8.33], [1.87, 4.91, 3.55], [7.25, 4.98, 9.27], [1.68, 10.66, 9.57], [0.7, 10.64, 7.08], [2.34, 5.76, 1.16], [2.59, 4.23, 5.99], [5.7, 8.77, 10.74], [0.09, 0.18, 4.81], [3.16, 8.76, 0.83], [6.82, 6.55, 1.1], [0.7, 2.72, 7.99], [4.67, 3.87, 8.05], [6.68, 2.84, 7.09], [5.61, 2.94, 10.5], [10.01, 0.32, 9.2], [5.17, 4.18, 5.34], [10.17, 5.9, 4.14], [3.34, 2.79, 3.95], [0.8, 5.9, 6.3], [4.24, 0.02, 10.21], [2.17, 0.92, 5.58], [9.75, 7.56, 1.28], [0.83, 8.11, 4.7], [2.61, 9.58, 3.32], [5.37, 8.74, 7.42], [10.21, 2.2, 0.66], [4.5, 1.87, 6.21]], "Si": [[8.82, 5.04, 8.73], [5.69, 9.37, 5.99], [1.71, 3.4, 8.97], [2.09, 3.54, 4.61], [5.2, 3.24, 6.66], [4.78, 3.62, 3.83], [8.16, 3.01, 6.52], [8.56, 10.72, 9.79], [0.44, 10.18, 8.61], [4.32, 7.59, 7.92], [9.53, 8.1, 7.63], [7.59, 3.0, 3.32], [10.75, 6.91, 5.29], [9.3, 1.11, 1.54], [3.44, 8.59, 2.41], [4.36, 3.41, 9.59], [0.11, 4.6, 3.43], [9.11, 9.07, 1.29], [3.04, 0.66, 9.22], [7.84, 0.09, 7.21], [10.56, 3.79, 0.47], [3.59, 0.57, 6.25], [3.07, 5.64, 2.59], [6.37, 8.08, 1.27], [4.15, 9.13, 10.38], [2.35, 5.63, 6.89]]}}, "density": {"method": "The volume that VASP's r²SCAN+rVV10 gave after the learned potential's quench.", "known_error": "It was 4% from the measured density (root mean square) in 45 oxide glasses and dense films.", "g_per_cm3": 2.49}, "thermal_conductivity": {"method": "Calculated by the harmonic theory of Allen and Feldman, in r²SCAN+rVV10 without spin, by our plane-wave PAW DFT code. That relaxed the cell's atoms again at its volume, to 0.003 eV/Å, and found its force constants by perturbation theory, at 500 eV and Γ. They were interpolated to 4×4×4 wavevectors, with the long-ranged forces of the Born charges. A mode's diffusivity sums its couplings to the others by the heat flux, and we gave that sum's delta function a Gaussian's standard deviation of 1.6 meV, which is four spacings of the lower half of the modes. The modes have Bose–Einstein statistics, and the structure is frozen at every temperature. Anharmonicity, the long free paths of sound waves, any electrons' heat and a film's interfaces are left out.", "known_error": "It usually reads low, and it failed its check on films. For about 55 bulk oxide glasses at room temperature, it gave a median 0.8 of the measured value, and 0.65 to 1.1 for eight in ten. About a quarter of those were measured as diffusivities, which we multiplied by our own heat capacities. For 19 oxide and nitride films the median was 0.8 too, but that range was 0.5 to 1.6, and it predicted the changes between one laboratory's films no better than assuming none. In–Zn and In–Ga–Zn oxides read 0.45 to 0.75, and no oxide of Hf or Zr could be checked. Other temperatures are nearly unchecked, and the cold values can be much lower still, as Si₃N₄'s was at 100 K.", "at_300_k_w_per_m_k": 0.927, "along_x_y_and_z_at_300_k_w_per_m_k": [0.951, 0.861, 0.967], "by_temperature_w_per_m_k": {"100 K": 0.421, "150 K": 0.614, "200 K": 0.752, "250 K": 0.852, "300 K": 0.927, "400 K": 1.03, "500 K": 1.09, "600 K": 1.13}}, "dielectric_response": {"method": "Perturbation theory in r²SCAN+rVV10 by our DFT code, on a shifted 2×2×2 mesh, with the ions' part from the harmonic modes at Γ. One soft mode can dominate that part in a cell.", "known_error": "These weren't themselves checked against measurements. In 356 oxide cells both constants were a median 2% above those of a method in VASP, whose static constant erred by about 25% against measured oxides. That one was 1.6 to 1.8 times too high for five of nine films with much La or Zr, and only 0.4 to 0.6 of the four highest measured constants, those of Nb₂O₅, SrTa₂O₆, LaLuO₃ and a bismuth borate.", "electronic_dielectric_constant": 2.63, "static_dielectric_constant": 5.73, "mean_born_charges_e": {"B": 1.82, "Mg": 2.02, "N": -1.96, "O": -1.75, "Si": 3.17}}, "notes_on_the_results": {"caution": ["In this cell, as last relaxed in r²SCAN+rVV10 by our DFT code, boron has only two neighbours within 2 Å at 2 of 4 sites. The learned potential's fast quench often leaves such atoms, which a real glass needn't have. In r²SCAN+rVV10, cells with them typically have a harmonic mode at 1,800 to 2,100 cm⁻¹, which cells without them lack."]}, "run_times": ["r²SCAN+rVV10 relaxation, perturbation theory with a field and Allen–Feldman sums in our DFT code (97 atoms): 356 s on 16 vCPUs (AMD EPYC)."]}